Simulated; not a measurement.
{"formula": "CsNa4Au3F12", "space_group": "Im-3", "property": "magnetic ground state among collinear orders", "method": {"name": "r²SCAN", "program": "dft", "known_error": "On oxides and halides that come out as metals without a U in our tests, it told rightly whether a magnet has a net moment or is an antiferromagnet in 25 of 44, and gave moments to 32 of 38 that have no magnetic order. Its competing phases and elements may have used any of our builds. Put on one zero, their energies agreed within 0.13 meV per atom in nine of ten, but about one magnetic run in fifty ended in another state."}, "notes": ["The moments are spins alone, and a site's is that within a sphere whose radius is about 0.4 of its atom's shortest bond.", "The values with spin–orbit coupling rest on a further run, with no atom moved and the spins started along c. All the others leave it out.", "The polarisation is averaged over about 0.1 eV.", "Without a U, r²SCAN can turn an insulating oxide or halide with moments into a metal.", "r²SCAN can give a metal moments that are too large, or that the real one lacks, and can choose the wrong order."], "caution": "Some of these results are doubtful; see the notes after them.", "values": {"magnetic_order": "ferromagnetic", "kind_of_order_is_decided_in_this_method": false, "net_moment_μB_per_formula_unit": 2.0, "magnetisation_T": 0.078, "site_moments_μB": {"Au": 0.38, "F": 0.06}, "spin_polarisation_at_fermi_level_percent": 100, "whole_band_gap_of_the_insulating_spin_eV": 2.8, "with_spin_orbit": {"sizes_of_spin_moments_μB": {"Au": 0.37}, "net_spin_moment_μB_per_formula_unit": 1.95}, "without_it_on_the_same_k_points": {"sizes_of_spin_moments_μB": {"Au": 0.38}, "net_spin_moment_μB_per_formula_unit": 2.0}, "list_of_orders": [{"order": "spins opposed in all of the Au–Au pairs at 4.21 Å", "energy_meV_per_magnetic_atom": 0.0}, {"order": "parallel spins", "energy_meV_per_magnetic_atom": 0}, {"order": "spins opposed in 2/3 of the Au–Au pairs at 4.21 Å", "energy_meV_per_magnetic_atom": 0.2}, {"order": "spins opposed in 1/3 of the Au–Au pairs at 4.21 Å", "energy_meV_per_magnetic_atom": 0.2}]}, "structure": {"cell": {"a": 8.411}, "sites": [["Cs", "2a", 0, 0, 0], ["Na", "8c", 0.25, 0.25, 0.25], ["Au", "6b", 0, 0.5, 0.5], ["F", "24g", 0, 0.1687, 0.3239]], "relaxed_in": "r²SCAN", "starting_structure": "a calculated one from the Alexandria database"}, "ground_state": {"method": "r²SCAN", "program": "dft", "energy_above_hull_meV_per_atom": 60}, "notes_on_the_results": {"notes": ["By their coarse meshes of k-points, the list's energies can be several meV off.", "The magnetic order is undecided, since the lowest states are too close to rank with confidence. One of them has opposed spins and no net moment, and the values are for another.", "This is the lowest state found from five collinear starts. The list's distances and energies, per Au, are from rougher runs with fewer k-points, on the structure relaxed from parallel spins. With the full k-points, and relaxed only where that promised a gain, the best other state lies within 0.1 meV per Au of it. The list leaves out the state without moments, which lies at +165.", "The ground state's Fermi level lies less than 0.1 eV above a gap of about 1.8 eV, with 2 electrons between them for every 20 atoms, and less than 0.1 eV below a gap of about 1.0 eV, with 1 hole between them for every 20 atoms. It is a half-metal, with its gap in the minority spin."]}}